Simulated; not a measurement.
{"step": "SiCl* → Cl* + Si*", "face": "CsCl-type RuSi(110)", "about": "Part of a network of reactions for the thermal atomic layer deposition of RuSi on itself. The slab was cut from the crystal at rev-vdW-DF2's lattice (a = 2.931 Å), and is 6.3 Å thick, with its lowest 50% of atoms held and Ru and Si outermost. In rev-vdW-DF2 it had the lowest surface energy of 8 endings of 5 low-index faces that aren't polar, each in its smallest cell, at chemical potentials midway between those of the film's equilibria with its two neighbouring solids. In rev-vdW-DF2's tests of this slab with Cl, CO and an adatom, a finer k-mesh than the energies' moved an energy of adsorption by up to 0.03 eV (1.5%), a wider cell (where the site was the same) by 0.02 eV (1.1%), and more held layers by 0.04 eV (2.2%), where the percentages are of those energies' mean size. The film is taken to be this form of the crystal, though it may grow in another, or be amorphous.", "method": "Plane-wave PAW DFT in our DFT code. rev-vdW-DF2 made the structures and vibrations, from starts that learned potentials proposed, and r²SCAN+rVV10, optB88-vdW and RPBE are single points on those structures. optB88-vdW is close kin to rev-vdW-DF2, so their agreement shows little, and RPBE has no dispersion, so it binds large fragments too weakly. A star marks what is adsorbed. Each fragment is alone in its cell on a clean face, where a film that grows is crowded and rough. Energies are electronic, with no zero-point energy unless they say so. The slab is Ru32Si32, with its lowest 32 atoms held, in a cell of 0.97 nm² by 22.5 Å, with a dipole correction. Its k-mesh is 2×2 shifted for structures and 3×3 for energies, which are extrapolated from a Gaussian smearing of 0.2 eV. Each energy had a search for lower electronic states. rev-vdW-DF2's also tested for a magnet, and the other methods have spin only where it found one. Wavenumbers are with the slab held still, so by the reduced mass the stretch of a bond to one of its atoms is too low, by up to about half where that atom is much the lighter. Reactants and products are each at their lowest found, and apart, from runs that aren't among those timed here. Atoms count as bonded within 1.22 times the sum of their covalent radii plus 0.1 Å, and hollows of different stacking aren't told apart.", "search": "The learned potential PET-MAD began 18 scans and 40 guesses with the bonds half made, and refined the lowest, which it also tried at 24 other places. Another learned potential climbed from 32 copies of the lowest tops. DFT tried 2 of the lowest paths, and a lower one may exist. Moves between sites and conformers are taken to be faster than the step. One calculator jumped between all these structures, which is the likely cause of any warning on its trajectory's energy.", "known_errors": ["Against 15 barriers of small molecules on Ru, Rh, Ir and NiAl, derived from measurements (three are those of functionals that match molecular beams, one of them RPBE), the mean absolute error was 0.41 eV (46% of the mean size) in rev-vdW-DF2, 0.50 (55%) in r²SCAN+rVV10, 0.35 (39%) in optB88-vdW and 0.16 (18%) in RPBE. On average rev-vdW-DF2 put the 7 from the gas 0.56 eV (77%) too low, the 5 splittings on the surface 0.29 eV (31%) too low and the 3 recombinations 0.28 eV (22%) too high. In rev-vdW-DF2, 29 differences between them of over 0.2 eV (0.87 on average) were 58% off, and 86% had the right sign. So rev-vdW-DF2 missed our pass mark (0.2 eV and 25%, with differences under 50% off and 85% right in sign). RPBE met it. Trends between faces are barely tested. No measured case had a halogen, a precursor or a large ligand, or was on Mo or a silicide.", "A random 162 steps were searched again on PET-MAD alone, about three times as hard and from another seed. In rev-vdW-DF2 its top was over 0.1 eV lower (about 14% of a typical barrier) in 24, and that much higher in 11. Only 10 of the lower ones were converged saddles that lead to the products, and those were at most 0.5 eV lower.", "As a test of the program alone, VASP made r²SCAN+rVV10 single points on the same structures for 1099 steps of smaller fragments without spin. Its barriers differed from our DFT code's by a mean 0.004 eV (0.6% of their mean size), and by at most 0.03."], "outcome": "The top is a saddle that was converged on DFT's forces, with a negative curvature along its mode. DFT relaxations from its two sides gave the structures before and after it. Those could stop at 0.05 eV/Å, so either may be a shelf and no true minimum.", "top_above_the_reactants_eV": {"rev-vdW-DF2": 0.82, "r²SCAN+rVV10": 0.99, "optB88-vdW": 0.79, "RPBE": 1.05, "range": "0.26 eV, 28% of their mean size (0.20 eV without RPBE)"}, "reaction_energy_eV": {"rev-vdW-DF2": 0.71, "r²SCAN+rVV10": 0.86, "optB88-vdW": 0.72, "RPBE": 1.0, "range": "0.29 eV, 35% of their mean size (0.15 eV without RPBE)", "signs": "agree"}, "rates": {"about": "By transition-state theory, at kT/h over the highest in free energy of the top and the two sides, with no tunnelling, diffusion or count of equivalent paths. Where two fragments meet, a constant is per site, and is to be multiplied by both coverages. The adsorbate's atoms vibrate harmonically on a rigid slab, with imaginary modes and those under 50 cm⁻¹ raised to that, which understates the entropy of what is loosely bound.", "°C": [200, 300, 400], "forward": {"rev-vdW-DF2_zero_point_change_to_the_top_eV": -0.03, "rev-vdW-DF2_prefactor_over_the_top_at_300_°C_per_s": "2.5e+12", "log10_rate_constant_per_s": {"rev-vdW-DF2": [3.9, 5.4, 6.5], "r²SCAN+rVV10": [2.2, 4.0, 5.2], "optB88-vdW": [4.2, 5.7, 6.7], "RPBE": [1.4, 3.4, 4.7], "range": [2.8, 2.3, 2.0], "range_without_RPBE": [2.0, 1.7, 1.5]}}, "backward": {"rev-vdW-DF2_zero_point_change_to_the_top_eV": -0.01, "rev-vdW-DF2_prefactor_over_the_top_at_300_°C_per_s": "1.4e+12", "log10_rate_constant_per_s": {"rev-vdW-DF2": [11.0, 11.2, 11.4], "r²SCAN+rVV10": [10.8, 11.1, 11.2], "optB88-vdW": [11.3, 11.5, 11.6], "RPBE": [11.7, 11.8, 11.8], "range": [0.9, 0.7, 0.6], "range_without_RPBE": [0.5, 0.4, 0.4]}}}, "in_rev-vdW-DF2": {"apart": {"SiCl*": "Si to 2 Ru and 2 Si", "Cl*": "Cl to 2 Ru", "Si*": "Si to 2 Ru and 2 Si"}, "along_the_path": {"before": {"eV_against_the_top_on_the_structures_mesh": -0.83, "parting_Si1–Cl2_Å": 2.06, "bonded": "Si to 2 Ru and 2 Si"}, "top": {"eV_against_the_top_on_the_structures_mesh": 0.0, "parting_Si1–Cl2_Å": 2.49, "bonded": "Si to 2 Ru and 1 Si; Cl to 1 Ru"}, "after": {"eV_against_the_top_on_the_structures_mesh": -0.09, "parting_Si1–Cl2_Å": 3.38, "bonded": "Si to 2 Ru and 1 Si; Cl to 1 Ru"}}, "at_the_top": {"bonds_to_the_slab_Å": {"Si1–Ru(s)": [2.37, 2.44], "Si1–Si(s)": [2.59], "Cl2–Ru(s)": [2.83]}, "own_bonds_Å": {"Si1–Cl2": 2.49}, "bader_charge_e": 0.04, "bader_charges_e": {"Si1": 0.6, "Cl2": -0.57}, "work_function_eV": {"clean": 5.14, "with_it": 5.19}, "d_band_centre_of_the_bonded_atoms_when_clean_eV": -1.33, "largest_move_of_a_slab_atom_Å": 0.22, "wavenumbers_cm-1": "91i 72 122 199 210 284", "structure_Å": "Si1 0.00 0.00 1.79; Cl2 -2.23 0.95 2.35; Si(s) -1.22 1.12 -0.20; Ru(s) 1.28 1.03 -0.01; Ru(s) -0.35 -1.42 -0.07; Ru(s) -3.69 1.05 -0.07"}}, "run_times": ["a search for a fragment's poses with the learned potential PET-MAD (66 atoms): 110 s on 16 vCPUs (AMD EPYC).", "a search for a step's saddles with the learned potential PET-MAD (66 atoms): 582 s on 16 vCPUs (AMD EPYC).", "rev-vdW-DF2 search for a saddle and its ends in our DFT code, with the learned potential PET-MAD choosing the steps (66 atoms): 520 s on 16 vCPUs (AMD EPYC).", "rev-vdW-DF2 relaxation of a slab in our DFT code (64 atoms): 22 s on 16 vCPUs (AMD EPYC).", "rev-vdW-DF2 single point on a slab in our DFT code, with a search for lower electronic states, 3 runs (64 to 66 atoms): 13 to 195 s each on 16 vCPUs (AMD EPYC).", "r²SCAN+rVV10 single point on a slab in our DFT code, with a search for lower electronic states, 2 runs (64 to 66 atoms): 57 to 117 s each on 16 vCPUs (AMD EPYC).", "optB88-vdW single point on a slab in our DFT code, with a search for lower electronic states, 2 runs (64 to 66 atoms): 25 to 37 s each on 16 vCPUs (AMD EPYC).", "RPBE single point on a slab in our DFT code, with a search for lower electronic states, 2 runs (64 to 66 atoms): 15 to 32 s each on 16 vCPUs (AMD EPYC).", "searches for saddles and their ends with a learned potential, and not DFT (66 atoms): 8 s on one shared H100.", "rev-vdW-DF2 force constants of an adsorbate by finite differences in our DFT code (66 atoms): 139 s on 16 vCPUs (AMD EPYC)."]}